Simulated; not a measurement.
{"formula": "RbNaAsS3", "space_group": "C2/m", "property": "refractive index and optical absorption", "method": {"name": "r²SCAN+rVV10 by independent particles, moved to HSE06's gap, without excitons, local fields, phonons or spin–orbit coupling", "program": "dft", "known_error": "In our tests on 54 crystals with direct gaps over 1.2 eV, it missed the refractive index measured below the gap by 3% on average, while Abbe numbers were about a quarter too high, and absorption near the edge was often only half the measured."}, "notes": ["Local fields, which are strong in a molecule or a molecular ion, would lower the index most along its bonds, and can halve the birefringence.", "The onsets share the error of HSE06's gap. In our tests on 150 semiconductors to which it gave 1 to 4 eV, HSE06 missed the measured gap by 0.3 eV on average, and was up to about 1 eV too narrow in ionic ones.", "Coordinates of k are in the reciprocal axes of the conventional cell.", "The remaining notes are on the crystal's structure and ground state.", "The gap in r²SCAN+rVV10 is typically 20 to 30% too narrow, by our tests."], "values": {"refractive_index_at_long_wavelengths": 2.06, "electronic_permittivity": 4.26, "refractive_index_at_589_nm": 2.22, "refractive_index_at_589_nm_by_polarisation": {"at 5° from a": 2.12, "along b": 2.19, "nearly perpendicular to the ab plane": 2.35}, "birefringence_at_long_wavelengths": 0.057, "birefringence_at_589_nm": 0.234, "abbe_number": null, "onset_of_direct_absorption_at_1_per_μm_eV": 2.57, "onset_above_band_gap_eV": 0.07, "onset_of_direct_absorption_at_10_per_μm_eV": 2.86, "direct_absorption_at_589_nm_per_μm": 0, "efficiency_of_an_ideal_solar_cell_0.5_μm_thick_by_direct_absorption_percent": 10.7}, "structure": {"cell": {"a": 7.756, "b": 12.105, "c": 7.66, "beta": 107.25}, "sites": [["Rb", "4g", 0, 0.1523, 0], ["Na", "4h", 0, 0.3177, 0.5], ["As", "4i", 0.4411, 0, 0.8247], ["S", "4i", 0.3245, 0, 0.2705], ["S", "8j", 0.215, 0.3514, 0.2572]], "relaxed_in": "r²SCAN+rVV10", "starting_structure": "a calculated one, made by putting other elements into a structure from the Materials Project or the Crystallography Open Database and relaxing it with the learned potential PET-OMat"}, "ground_state": {"method": "r²SCAN+rVV10", "program": "dft", "energy_above_hull_meV_per_atom": 69, "magnetic_order": "none"}, "notes_on_the_results": {"notes": ["Every transition is moved up by 0.62 eV, which makes the least direct gap 2.57 eV, as in HSE06. The band gap in HSE06 is 2.51 eV, and without phonons nothing is absorbed between the two.", "The transition across r²SCAN+rVV10's least direct gap, at the zone-boundary point k = (0, 0, 0.5), is allowed: its Kane energy 2|p|²/m is 1.17 eV, as a mean over polarisations.", "Some polarisation reaches 1 per μm at 2.57 eV, and at 3.08 eV all of them do, a spread of 0.51 eV. The first polarisation lies nearly perpendicular to the ab plane and the last at 3° from a, 84° apart.", "Up to 10 eV, the mean ε₂, smoothed by 0.1 eV, has 5 peaks, of which the lowest in energy and the most prominent are 2.8 at 3.0 eV, 4.4 at 5.4 eV, 6.3 at 6.6 eV and 6.3 at 8.3 eV.", "The mean index rises by 0.2904 from 656 to 486 nm, for an Abbe number of 4.2, which doesn't count, since the crystal absorbs at or near those wavelengths.", "Sunlight (AM1.5G) offers 6.1 mA/cm² above the band gap of 2.51 eV, of which a film 500 nm thick on a mirror, with no reflection at its front, absorbs 5.3 by direct transitions. With only the radiative loss of a perfect absorber with that gap, a film's efficiency would be 10.7%."]}, "run_times": {"this_property": ["HSE06 single point with band energies (12 atoms, 30 k-points, bands at 5 k-points): 20 s on 16 vCPUs (Intel Xeon).", "r²SCAN+rVV10 single point with independent-particle optics (12 atoms, 60 k-points, 30-point k-mesh for the optics, 112 bands, k·p interpolation between the k-points): 74 s on 4 vCPUs (Intel Xeon).", "r²SCAN+rVV10 single point with independent-particle optics (12 atoms, 60 k-points, 1 k-point for the optics, 23 empty bands): 42 s on 4 vCPUs (Intel Xeon).", "Together these used 13 vCPU-minutes."]}}